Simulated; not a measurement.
{"formula": "SmCo2Al8", "space_group": "Pbam", "property": "electric field gradients and quadrupole couplings", "method": {"name": "r²SCAN", "program": "our DFT code", "known_error": "In our tests on 74 crystals, 83 quadrupole couplings of various elements lay typically 10% from the measured ones, and within 25% four times in five, though small ones can be far off."}, "notes": ["The gradients are for atoms at rest. Vzz is the tensor's principal value of largest size. A coupling is the size of eQVzz/h, for the isotope's tabulated quadrupole moment Q (Stone, IAEA, INDC(NDS)-0833, 2021). A site's number counts its element's sites in the structure's order.", "In our tests on five metals of lanthanides with 4f in the core, each relaxed in both codes, our DFT code's and VASP's gradients at atoms other than the lanthanide and Pt differed by up to a quarter, and small ones and their asymmetries by more.", "Any hyperfine field from the 4f moments of Sm is left out.", "The remaining notes are on the crystal's structure and ground state.", "Sm is calculated as trivalent, with its 4f electrons held in the core, so their moment and levels are left out. Its PAW file is pslibrary's, regenerated with an added f projector that was set by agreement with VASP."], "caution": "Some of these results are doubtful; see the notes after them.", "structure": {"cell": {"a": 12.363, "b": 14.268, "c": 3.962}, "sites": [["Sm", "4g", 0.1591, 0.1814, 0], ["Co", "4g", 0.0345, 0.5945, 0], ["Co", "4g", 0.1518, 0.9038, 0], ["Al", "2a", 0, 0, 0], ["Al", "2d", 0, 0.5, 0.5], ["Al", "4g", 0.0965, 0.7472, 0], ["Al", "4g", 0.1594, 0.4559, 0], ["Al", "4h", 0.0263, 0.8682, 0.5], ["Al", "4h", 0.0466, 0.3207, 0.5], ["Al", "4h", 0.1593, 0.6208, 0.5], ["Al", "4h", 0.1686, 0.0081, 0.5], ["Al", "4h", 0.236, 0.8276, 0.5]], "relaxed_in": "r²SCAN", "starting_structure": "a calculated one from the Materials Project"}, "values": {"sites": {"Sm": {"Vzz_1e21_V_per_m2": null}, "Co1": {"Vzz_1e21_V_per_m2": -2.46, "asymmetry": 0.65, "isotope": "59Co", "quadrupole_coupling_size_MHz": 25.0, "highest_NQR_line_MHz": 5.11}, "Co2": {"Vzz_1e21_V_per_m2": -3.52, "asymmetry": 0.22, "isotope": "59Co", "quadrupole_coupling_size_MHz": 35.7, "highest_NQR_line_MHz": 7.62}, "Al1": {"Vzz_1e21_V_per_m2": -4.09, "asymmetry": 0.0, "Vzz_axis": "towards a neighbouring Co", "isotope": "27Al", "quadrupole_coupling_size_MHz": 14.5, "highest_NQR_line_MHz": 4.35}, "Al2": {"Vzz_1e21_V_per_m2": 4.04, "asymmetry": 0.46, "Vzz_axis": "at 89° to its shortest bond (to Co)", "isotope": "27Al", "quadrupole_coupling_size_MHz": 14.3, "highest_NQR_line_MHz": 4.13}, "Al3": {"Vzz_1e21_V_per_m2": -4.13, "asymmetry": 0.03, "Vzz_axis": "towards a neighbouring Co", "isotope": "27Al", "quadrupole_coupling_size_MHz": 14.7, "highest_NQR_line_MHz": 4.4}, "Al4": {"Vzz_1e21_V_per_m2": -4.0, "asymmetry": 0.24, "Vzz_axis": "towards a neighbouring Co", "isotope": "27Al", "quadrupole_coupling_size_MHz": 14.2, "highest_NQR_line_MHz": 4.2}, "Al5": {"Vzz_1e21_V_per_m2": 1.15, "asymmetry": 0.11, "Vzz_axis": "at 88° to its shortest bond (to Co)", "isotope": "27Al", "quadrupole_coupling_size_MHz": 4.08, "highest_NQR_line_MHz": 1.22}, "Al6": {"Vzz_1e21_V_per_m2": 1.55, "asymmetry": 0.35, "Vzz_axis": "at 87° to its shortest bond (to Co)", "isotope": "27Al", "quadrupole_coupling_size_MHz": 5.48, "highest_NQR_line_MHz": 1.61}, "Al7": {"Vzz_1e21_V_per_m2": 1.78, "asymmetry": 0.45, "Vzz_axis": "at 86° to its shortest bond (to Co)", "isotope": "27Al", "quadrupole_coupling_size_MHz": 6.33, "highest_NQR_line_MHz": 1.83}, "Al8": {"Vzz_1e21_V_per_m2": 2.35, "asymmetry": 0.12, "Vzz_axis": "at 83° to its shortest bond (to Co)", "isotope": "27Al", "quadrupole_coupling_size_MHz": 8.34, "highest_NQR_line_MHz": 2.5}, "Al9": {"Vzz_1e21_V_per_m2": 2.5, "asymmetry": 0.13, "Vzz_axis": "at 84° to its shortest bond (to Co)", "isotope": "27Al", "quadrupole_coupling_size_MHz": 8.87, "highest_NQR_line_MHz": 2.65}}}, "ground_state": {"method": "r²SCAN", "program": "our DFT code", "energy_above_hull_meV_per_atom": 0, "magnetic_order_without_4f_moments": "none"}, "notes_on_the_results": {"notes": ["In 10²¹ V/m², Vzz comes out as −9.39 (asymmetry 0.51) at Sm. That isn't given as a value, since the 4f electrons are frozen as a round shell, which leaves out their own gradient.", "By Löwdin's projections, Al1's p orbital along the axis of Vzz holds 0.84 electrons, and the two across it 0.68 each on average; Al2's p orbital along the axis of Vzz holds 0.64 electrons, and the two across it 0.83 each on average; Al3's p orbital along the axis of Vzz holds 0.84 electrons, and the two across it 0.69 each on average. These counts move charge from anions to cations, so they compare only between sites with like neighbours, and to about 0.03 electron. In our tests an imbalance of under 0.2 electron followed the gradient poorly.", "At Co1 and Co2, a coarser mesh of k-points may change the gradient by up to a quarter, or by 0.04 × 10²¹ V/m² where it is small."]}, "run_times": {"this_property": ["Our DFT code, r²SCAN single point with electric field gradients, 2 runs (44 atoms): 32 s (108 k-points) and 53 s (162 k-points) on 16 vCPUs (AMD EPYC).", "Our DFT code, r²SCAN single point (44 atoms, 132 k-points): 66 s on 16 vCPUs (AMD EPYC).", "Together these used 40 vCPU-minutes."]}}